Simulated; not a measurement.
{"formula": "Sr2CaPd3As4", "space_group": "P-4m2", "property": "Bader charges", "method": {"name": "r²SCAN, with Bader's analysis of the density", "program": "our DFT code", "known_error": "In our tests on over 100 crystals, our DFT code's and VASP's mean charges of an element differed by 0.01 e in the median, and by about 0.3 e at most, in perchlorates, where our DFT code's match a calculation with all the electrons."}, "notes": ["Sites are numbered by element in the order of the structure's list, and are given only where an element's atoms differ by 0.05 e or more.", "A Bader charge is not an oxidation state: in a salt it's usually smaller, and in an alloy it also counts how the atoms share the space.", "Our own script averages the atoms' charges, and gives any maximum of the density on a bond between two like atoms of a non-metal or metalloid to those atoms.", "Electrons between the atoms, as in an electride, count as an atom's unless the density has a maximum there."], "structure": {"cell": {"a": 4.463, "c": 10.964}, "sites": [["Sr", "2g", 0, 0.5, 0.2705], ["Ca", "1a", 0, 0, 0], ["Pd", "1b", 0.5, 0.5, 0], ["Pd", "2g", 0, 0.5, 0.6083], ["As", "1c", 0.5, 0.5, 0.5], ["As", "1d", 0, 0, 0.5], ["As", "2g", 0, 0.5, 0.8408]], "relaxed_in": "r²SCAN", "starting_structure": "a calculated one from the Alexandria database"}, "values": {"mean_charges_e": {"Sr": 1.44, "Ca": 1.35, "Pd": -0.48, "As": -0.7}, "charges_of_unlike_sites_e": {"Pd1": -0.59, "Pd2": -0.42, "As1": -0.24, "As2": -0.24, "As3": -1.16}, "mean_basin_volumes_Å3": {"Sr": 19.2, "Ca": 13.4, "Pd": 22.1, "As": 25.1}}, "ground_state": {"method": "r²SCAN", "program": "our DFT code", "energy_above_hull_meV_per_atom": 100, "magnetic_order": "none"}, "run_times": {"this_property": ["Our DFT code, r²SCAN single point with Bader charges (10 atoms, 384 k-points): 33 s on 4 vCPUs (AMD EPYC)."]}}